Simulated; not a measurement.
{"formula": "NaBaTbBr6", "space_group": "P-31c", "property": "vacancy", "of": {"defect": "Na vacancy", "charge": 0}, "method": {"name": "r²SCAN+rVV10 supercell, relaxed in a fixed cell", "program": "our DFT code", "known_error": "In 25 pure metals the vacancy's energy was 0.3 eV from the measured one on average and up to 1.1 eV off, and five vacancies other than O's in compounds with a gap were 0.2 to 1.1 eV too low; no alloy or metallic compound was checked, and of magnetic compounds only two oxides, whose O vacancies were 0.3 and 0.9 eV too high."}, "notes": ["It is in a supercell of 72 atoms that repeats every 13.6 Å.", "The 4f electrons of Tb are held in the core, so a vacancy's electrons or holes can't change their number here. If they do in the real crystal, the vacancy takes less energy.", "In the compound the chemical potential of Na is at most its element's, and wherever it is lower, the vacancy costs less by as much.", "Only the neutral defect was calculated, though in a crystal with a gap a charged one may cost less.", "The remaining notes are on the crystal's structure and ground state.", "Tb is calculated as trivalent, with its 4f electrons held in the core, so their moment and levels are left out. Its PAW file is pslibrary's, regenerated with an added f projector that was set by agreement with VASP.", "The gap in r²SCAN+rVV10 is usually too narrow, but the 4f levels that are left out, above all Pr's and Tb's, can really lie inside a wide gap, and make the real one narrower still."], "caution": "Some of these results are doubtful; see the notes after them.", "structure": {"cell": {"a": 7.362, "c": 13.596}, "sites": [["Na", "2c", "1/3", "2/3", 0.25], ["Ba", "2b", 0, 0, 0], ["Tb", "2d", "2/3", "1/3", 0.25], ["Br", "12i", 0.0112, 0.3684, 0.6308]], "relaxed_in": "r²SCAN+rVV10", "starting_structure": "a calculated one from the Alexandria database"}, "values": {"formation_energy_with_its_atom_put_in_its_element_eV": 4.98, "the_same_with_no_atom_moved_eV": 5.02, "element_as": "bcc Na (space group Im-3m)", "change_of_net_moment_without_4f_moments_muB": 1.0}, "ground_state": {"method": "r²SCAN+rVV10", "program": "our DFT code", "energy_above_hull_meV_per_atom": 46, "magnetic_order_without_4f_moments": "none"}, "notes_on_the_results": {"notes": ["Relaxing moves the nearest atoms: 6 Br by 0.11 Å inwards.", "The crystal's gap in r²SCAN+rVV10 is 4.89 eV, and the vacancy leaves 1.0 empty states about 0.1 eV above the valence band.", "Many real oxides, nitrides and halides trap a hole on one or two anions beside a cation's vacancy, and a functional without exact exchange tends to spread it. So such a vacancy's empty levels may lie much deeper in the gap, and nothing here shows that it is a shallow acceptor.", "A learned potential (PET-OMat) gave DFT its first guess, and found no other low minimum by pushing the atoms around this vacancy."]}, "run_times": {"this_property": ["The learned potential PET-OMat, relaxations of a supercell with a vacancy (71 atoms, 1 defect position): 41 s on 16 vCPUs (AMD EPYC).", "Our DFT code, r²SCAN+rVV10 relaxation in a fixed cell, 3 runs (3 k-points): from 28 s (72 atoms, 5 steps) to 82 s (71 atoms, spin-polarised, 4 steps) on 16 vCPUs, summing to 2.9 min.", "Our DFT code, r²SCAN+rVV10 single point, 4 runs (71 atoms, spin-polarised): from 21 s (3 k-points) to 79 s (2×2×2 k-mesh) on 16 vCPUs, summing to 3.6 min.", "Our DFT code, r²SCAN+rVV10 single point, 2 runs (18 atoms): 11 s (12 k-points) and 15 s (32 k-points) on 4 vCPUs (Intel Xeon).", "Together these used 1.9 vCPU-hours.", "Its runs, timed or not, include those on the perfect crystal, but not any shared ones behind its element's energy."]}}